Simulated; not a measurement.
{"formula": "AgHg2PdF8", "space_group": "P2/m", "property": "Bader charges", "method": {"name": "r²SCAN, with Bader's analysis of the density", "program": "our DFT code", "known_error": "In our tests on over 100 crystals, our DFT code's and VASP's mean charges of an element differed by 0.01 e in the median, and by about 0.3 e at most, in perchlorates, where our DFT code's match a calculation with all the electrons."}, "notes": ["A Bader charge is not an oxidation state: in a salt it's usually smaller, and in an alloy it also counts how the atoms share the space.", "Our own script averages the atoms' charges, and gives any maximum of the density on a bond between two like atoms of a non-metal or metalloid to those atoms.", "The values leave out spin–orbit coupling.", "The remaining notes are on the crystal's structure and ground state.", "r²SCAN can choose the wrong magnetic order, or give one to a crystal that really has none."], "caution": "The crystal's structure or ground state is in some doubt; see the notes after the results.", "values": {"mean_charges_e": {"Ag": 0.86, "Hg": 1.36, "Pd": 1.61, "F": -0.65}, "mean_basin_volumes_Å3": {"Ag": 19.9, "Hg": 18.8, "Pd": 12.6, "F": 14.0}}, "structure": {"cell": {"a": 4.886, "b": 7.167, "c": 5.236, "beta": 90.73}, "sites": [["Ag", "1a", 0, 0, 0], ["Hg", "2l", 0.5, 0.2513, 0.5], ["Pd", "1b", 0, 0.5, 0], ["F", "2m", 0.3826, 0, 0.2632], ["F", "2n", 0.3602, 0.5, 0.2558], ["F", "4o", 0.1219, 0.2948, 0.778]], "relaxed_in": "r²SCAN", "starting_structure": "a calculated one from the Alexandria database"}, "ground_state": {"method": "r²SCAN", "program": "our DFT code", "energy_above_hull_meV_per_atom": 51, "magnetic_order": "antiferromagnetic"}, "notes_on_the_results": {"notes": ["The remaining notes are on the crystal's structure and ground state.", "The crystal's relaxation moved far from the starting structure.", "Without a U, the gap in r²SCAN of a compound with moments on an open d shell can be several times too narrow."]}, "run_times": {"this_property": ["Our DFT code, r²SCAN single point with Bader charges (24 atoms, 108 k-points, spin-polarised): 17 s on 16 vCPUs (AMD EPYC)."]}}